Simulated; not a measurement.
{"formula": "CoMnP2O7", "space_group": "P1", "property": "effective masses", "method": {"name": "r²SCAN+U without spin–orbit coupling or phonons, as the bare bands' conductivity masses, averaged over each edge's carriers at 300 K", "program": "The DFT code and BoltzTraP2 26.3.1"}, "notes": ["A carrier's mass is the harmonic mean over directions.", "The distance to the next band is the least at one k-point, among the states within 0.1 eV of the edge.", "The moments are held in their order, which a real crystal may have lost at 300 K. Another order, even of nearly the same energy, can halve or double a heavy mass.", "Values are capped at 50 mₑ. A heavier mass is only rough, and the interpolation's noise can make it far too light.", "These masses can depend strongly on the U, and with the same U two codes differed by a quarter in one of our tests. Real carriers in such a crystal may hop as small polarons, which are left out.", "The remaining notes are on the crystal's structure and ground state.", "In our tests on oxides, the gap in r²SCAN with a U missed measured ones by 0.5 eV on average, and was about as often too wide as too narrow.", "r²SCAN+U can choose the wrong magnetic order, or give one to a crystal that really has none.", "With a U, an order of the d orbitals can distort a crystal far more than it really does."], "caution": "Some of these results are doubtful; see the notes after them.", "values": {"electron_mass_mₑ": "over 50", "electron_masses_by_direction_mₑ": {"along [101]": "over 50", "at 2° from the normal to the ac plane": "over 50", "at 10° from [10−1]": "over 50"}, "electron_density_of_states_mass_mₑ": 32, "effective_density_of_conduction_states_at_300_K_per_cm3": 4.6e+21, "distance_to_the_next_conduction_band_of_its_spin_eV": 0.84, "hole_mass_mₑ": 3.7, "hole_masses_by_direction_mₑ": {"at 3° from [101]": 1.4, "at 5° from the normal to the ac plane": 11, "at 10° from [10−1]": "over 50"}, "hole_density_of_states_mass_mₑ": 6.0, "effective_density_of_valence_states_at_300_K_per_cm3": 3.7e+20, "distance_to_the_next_valence_band_of_its_spin_eV": 0.52}, "structure": {"cell": {"a": 4.523, "b": 5.331, "c": 5.371, "alpha": 104.15, "beta": 97.62, "gamma": 97.77}, "sites": [["Co", "1a", 0, 0, 0], ["Mn", "1a", 0.0083, 0.3798, 0.6178], ["P", "1a", 0.411, 0.9018, 0.5361], ["P", "1a", 0.5932, 0.4679, 0.1055], ["O", "1a", 0.2167, 0.7808, 0.7037], ["O", "1a", 0.2377, 0.0511, 0.3769], ["O", "1a", 0.2931, 0.315, 0.9415], ["O", "1a", 0.4991, 0.6512, 0.3523], ["O", "1a", 0.7135, 0.0638, 0.6866], ["O", "1a", 0.7689, 0.6305, 0.96], ["O", "1a", 0.7861, 0.2983, 0.2243]], "relaxed_in": "r²SCAN+U (U = 2.3 eV on Co and 1.7 eV on Mn)", "starting_structure": "a calculated one from the Open Quantum Materials Database"}, "ground_state": {"method": "r²SCAN+U", "program": "dft", "energy_above_hull_meV_per_atom": 2, "magnetic_order": "antiferromagnetic"}, "notes_on_the_results": {"notes": ["Electrons: 66 mₑ along [101], 1200 at 2° from the normal to the ac plane and 1700 at 10° from [10−1], with a harmonic mean of 180. Their density-of-states mass, with all bands and valleys, is 32.4 mₑ. At the edge's own wavevector, the next band of its spin lies 0.94 eV higher. Among the states within 0.1 eV of the edge, that vertical distance falls to about 0.84 eV.", "Holes: 1.40 mₑ at 3° from [101], 10.6 at 5° from the normal to the ac plane and 86 at 10° from [10−1], with a harmonic mean of 3.66. Their density-of-states mass, with all bands and valleys, is 6.02 mₑ. At the edge's own wavevector, the next band of its spin lies 0.65 eV lower. Among the states within 0.1 eV of the edge, that vertical distance falls to about 0.52 eV.", "The magnetic cell is twice as large as the crystal's primitive cell. That folds the bands, so the next band can be the same one, brought from another wavevector.", "The remaining notes are on the crystal's structure and ground state.", "The crystal's structure is within 0.1 Å of space group C2.", "The crystal's relaxation began in space group C2 with 11 atoms in the primitive cell, and didn't keep that symmetry."], "on_the_method": {"known_error": "We have no test on magnets or on bands as narrow as its electrons' and holes', whose masses depend strongly on the functional and the U, and whose real carriers often hop as small polarons."}}, "run_times": {"this_property": ["r²SCAN+U single point with band energies, 5 runs (22 atoms, 168 k-points, spin-polarised): from 68 s (bands at 122 k-points) to 1.9 min (bands at 320 k-points) on 16 vCPUs (AMD EPYC), summing to 7.9 min.", "BoltzTraP2, band interpolation and Boltzmann transport (22 atoms, 4 bands, 654 irreducible k-points): 10 s on 4 vCPUs (AMD EPYC).", "Together these used 2.1 vCPU-hours."]}}